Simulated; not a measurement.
{"formula": "MnZn6Ga2", "space_group": "C2/m", "property": "magnetic ground state among collinear orders", "method": {"name": "r²SCAN", "program": "dft", "known_error": "On metals of V to Ni other than oxides and halides in our tests, it told rightly whether a magnet has a net moment or is an antiferromagnet in 82 of 96, made strong magnets' net moments 14% too large on average, and gave moments to 13 of 22 that have no magnetic order. Its competing phases and elements may have used any of our builds. Put on one zero, their energies agreed within 0.13 meV per atom in nine of ten, but about one magnetic run in fifty ended in another state."}, "notes": ["The moments are spins alone, and a site's is that within a sphere whose radius is about 0.4 of its atom's shortest bond.", "Plain r²SCAN's moments in the antiferromagnetic metals that we tested were about right where the measured ones are large, but 1 to 2 μB too high where those are about 2 μB or less. Plain r²SCAN also gives moments, small or large, to many metals that have no magnetic order."], "caution": "Some of these results are doubtful; see the notes after them.", "values": {"magnetic_order": "antiferromagnetic", "kind_of_order_is_decided_in_this_method": true, "net_moment_μB_per_formula_unit": 0.0, "site_moments_μB": {"Mn": [3.61, -3.61]}, "list_of_orders": [{"order": "the ground state's order (spins opposed in all of the Mn–Mn pairs at 3.87 Å, half at 6.14 Å and none at 6.18 Å)", "energy_meV_per_magnetic_atom": -31}, {"order": "spins opposed in none of the Mn–Mn pairs at 3.87 Å, all at 6.14 Å and none at 6.18 Å", "energy_meV_per_magnetic_atom": -16.6}, {"order": "spins opposed in all of the Mn–Mn pairs at 3.87 Å, half at 6.14 Å and all at 6.18 Å", "energy_meV_per_magnetic_atom": -9.9}, {"order": "spins opposed in none of the Mn–Mn pairs at 3.87 Å, none at 6.14 Å and all at 6.18 Å", "energy_meV_per_magnetic_atom": -3.4}, {"order": "parallel spins", "energy_meV_per_magnetic_atom": 0}]}, "structure": {"cell": {"a": 11.661, "b": 3.86, "c": 6.128, "beta": 107.87}, "sites": [["Mn", "2a", 0, 0, 0], ["Zn", "4i", 0.1133, 0, 0.6649], ["Zn", "4i", 0.2242, 0, 0.3351], ["Zn", "4i", 0.3289, 0, -0.0047], ["Ga", "4i", 0.4459, 0, 0.6746]], "relaxed_in": "r²SCAN", "starting_structure": "a calculated one from the Alexandria database"}, "ground_state": {"method": "r²SCAN", "program": "dft", "energy_above_hull_meV_per_atom": 58}, "notes_on_the_results": {"notes": ["By their coarse meshes of k-points, the list's energies can be several meV off.", "Spins are opposed in all of the Mn–Mn pairs at 3.86 Å. The spins form alternating (110) layers, 3.6 Å apart.", "This is the lowest state found from six collinear starts. The list's distances and energies, per Mn, are from rougher runs with fewer k-points, on the structure to which parallel spins first relaxed. With the two compared states relaxed and with the full k-points, this state lies 30 meV per Mn below parallel spins. The list leaves out further states, from +76 up.", "In its magnetic order, a distortion strains the crystal by up to 0.7%, which is averaged out in the structure that is given."]}}